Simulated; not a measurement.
{"formula": "InAlBi2", "space_group": "I-42d", "property": "phonon-limited electrical resistivity", "method": {"name": "An attempt at harmonic phonons and their coupling to the electrons by linear response in PBEsol, with spin–orbit coupling, and then at the Boltzmann equation, whose result our own script scales to the converged plasma energy", "program": "dft"}, "notes": ["In and Al are ordered here on sites with like surroundings, over which a real sample may mix them at random. The resistivity is the ordered model's. Scattering by disorder is left out, and can far outweigh the phonons', so the disordered alloy's may be many times higher.", "The second relaxation and the linear response have no dispersion forces.", "The second relaxation has no spin–orbit coupling.", "It's in PBEsol since we don't run r²SCAN's linear response with spin–orbit coupling."], "caution": "Some of these results are doubtful; see the notes after them.", "values": {"resistivity_300K_microohm_cm": null}, "structure": {"cell": {"a": 6.528, "c": 13.021}, "sites": [["In", "4a", 0, 0, 0], ["Al", "4b", 0, 0, 0.5], ["Bi", "8d", 0.2706, 0.25, 0.125]], "relaxed_in": "r²SCAN+rVV10", "starting_structure": "a calculated one from the Alexandria database"}, "ground_state": {"method": "r²SCAN+rVV10", "program": "dft", "energy_above_hull_meV_per_atom": 13, "magnetic_order": "none"}, "notes_on_the_results": {"notes": ["No value is given. It is a semimetal or a poor metal, with a plasma energy of 1.5 eV in PBEsol, whose few carriers depend too much on the functional and the mesh.", "The run for the linear response has 4.2 times as many states at the Fermi level as the ground state's, so its coupling could be that of another state. Relaxed again, its volume is 0.3% larger. The run's numbers follow all the same. They may be far off.", "The DFT code relaxed the crystal again in PBEsol, where its volume is 0.3% larger. Linear response gave its harmonic phonons and their coupling to the electrons, with spin–orbit coupling, on a mesh that stands for a supercell 13 Å wide. The electrons' smearing of 0.4 eV, with which the phonons were calculated, can hide a weak charge-density wave. For the sums over the Fermi surface, the phonons and their coupling were interpolated onto a much denser mesh.", "By the Boltzmann equation, phonons give a perfect crystal 35.9 μΩ cm at 300 K, as the inverse of its mean conductivity. It is 35.0 in the plane of a and b, and 37.8 along c.", "Carriers, in PBEsol: a plasma energy of 1.47 eV, 0.08 states per eV per atom at the Fermi level, and a root mean square speed of 0.59 × 10⁶ m/s. The plasma energy is a root mean square over directions. It is 1.49 in the plane of a and b, and 1.44 along c.", "Scattering: λ = 0.07, and λ_tr = 0.07 with each collision counted by how much it turns the current. Half of λ_tr comes from phonons under 7.0 meV. The lifetime, by Drude's formula, is 62.9 fs.", "In μΩ cm, the resistivity is 1207 λ_tr over the square of the plasma energy in eV, times 0.97 for how fully 300 K excites the phonons, and times 0.99 for the rest: the current favours the states that scatter least, and the bands change within kT of the Fermi level. With only the temperature and the phonons' excitation changed, as in Ziman's formula, it rises by 0.352% per K at 300 K, and falls to 7.15 μΩ cm at 77 K, where that formula errs high. Half of the resistivity at 77 K comes from phonons under 4.6 meV.", "The mean free path, weighted by the current, is 40.9 nm. A square wire 8 nm wide along a, the best of three directions at right angles, would have 176 μΩ cm, if its walls scatter every electron diffusely. Wires in other directions may differ: in our two tests on cubic metals, they gave up to 7% more in NiAl, and about twice as much in ReO₃.", "By Drude's formula, the resistivity is scaled from the plasma energy on the Fermi surface's mesh to the converged one. The mean free path isn't scaled, and its change with the mesh isn't given. With an eighth of the points on the mesh for the Fermi surface, the resistivity comes out 3% higher, and changes by up to 4% along single directions, and the wire's differs by 1%. The full mesh's density of states is within 3% of the converged one. The phonons' own mesh wasn't refined. The phonons were calculated directly at none of the wavevectors that would double the primitive cell, so an instability there could be missed.", "The remaining notes are on the crystal's structure and ground state.", "The ground state's bands, in r²SCAN+rVV10, touch or overlap only slightly, and that functional can close a real gap."], "on_the_method": {"known_error": "In our tests on 16 heavy metals it gave 0.6 to 1.3 times the measured resistivities, and typically 0.85 times. Those runs had passed the checks that this one failed."}}, "run_times": {"this_property": ["PBEsol single point, 2 runs (8 atoms): 9 s (32 k-points) and 11 s (392 k-points) on 4 vCPUs.", "PBEsol relaxation (8 atoms, 147 k-points, 4 steps): 11 s on 4 vCPUs (AMD EPYC).", "PBEsol+SOC DFPT electron–phonon coupling with its ground state, Boltzmann resistivity and Eliashberg equations (8 atoms, 243 k-points, 9-point q-mesh, 4,608-point fine k- and q-mesh): 8.8 h on 60 vCPUs (Intel Xeon).", "Together these used 527 vCPU-hours."]}}